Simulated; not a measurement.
{"property": "binding of a point defect to a dislocation", "host": "GaP", "host_structure": "zinc-blende", "dislocation": "perfect screw dislocation", "burgers_vector": "1/2⟨110⟩, 3.86 Å long", "line": "⟨110⟩", "form": "glide set, reconstructed with a double period, which in r²SCAN lies 0.04 eV/Å above the lowest form found", "defect": "interstitial Be", "series": ["Interstitials at the perfect screw dislocation (glide set) in GaP, by defect", "Interstitial Be at the dislocations of GaP, by dislocation"], "definition": "The defect's energy in the perfect crystal less that at its best place found at the core, each over the same cell without it, so that a positive value means attraction. The defect is defined by the atoms added and removed, and may take any shape. The main value has the Fermi level at the middle of each method's own gap, and on each side the charge that HSE06 makes stable there, among those found. The cores' own bands keep their filling.", "cell": "A periodic cell of 576 atoms, 15.4 Å long along the line, has two straight dislocations of opposite sign. Each lies 19 Å from the nearest other, and the cell was strained to cancel its mean stress, except along the line. They were begun undissociated, and the cell is too small for widely split partials. One dislocation takes the defect.", "method": "Plane-wave PAW DFT in our DFT code, at 0 K, with no vibrations or spin–orbit coupling. Every run has a cutoff of 330 eV (the middle of its fade, and below the program's default for many elements) and Gaussian smearing of 0.01 eV. r²SCAN relaxed the structures, at its own lattice. The values in HSE06 and a dielectric-dependent r²SCAN hybrid (10.7% exact exchange, which is 1/ε∞ in r²SCAN) are single points on those. Each supercell's energy follows our DFT code's search for lower electronic states, magnetic ones included. The reference is a perfect supercell of 576 atoms with the same length along the line. Forces are under 0.02 eV/Å, at the k-point (¼, ¼, ¼). Charged cells have Kumagai and Oba's correction, with r²SCAN's static permittivity (a mean of 11.4), and the two cells are aligned by the potential at the atoms farthest from the cores. A charge counts only where our own test finds its carriers bound to the defect, and not spread through the cell or along a core. A carrier that only a hybrid's own relaxation would trap is missed.", "search": "At the core the learned potential PET-MAD made 96 relaxations, from unlike hollows and other places and from random leaps. At each charge of the main search another learned potential relaxed 76 starts. In 176 more in all, the interstitial had changed places with a near atom. DFT relaxed 33 structures: the lowest of those, and at other charges its own lowest and some with a bond opened. The perfect crystal was searched likewise, with 10 in DFT.", "known_errors": "This kind of calculation missed its small check against measurements. In Si, r²SCAN binds neutral O 44% and neutral B 90% more strongly than measured, and neutral Au 53% more weakly, though measurements average over sites. A weaker check of sites, mostly against images of nitride alloys, passed with 9 of 10: in eight cases in GaN, AlN and diamond (four from one experiment) r²SCAN puts the solute on the observed side of the core, as its size alone would, and in GaN it picks the dislocation that gathers more Al, but not the one that gathers more Mg. Binding energies in other hosts, and the charge levels, are unchecked. In 15 repeats, a cell with 1.8 times the atoms changed r²SCAN's binding by 0.025 eV (3%) on average, and by up to 0.08 eV (20%) for a charged dopant in GaAs. In 5, a longer line changed it by 0.016 eV (1%) on average. In 29 random cases, two searches from different seeds, one twice as wide and neither with exchanges of atoms, gave main values within 0.05 eV in 25. For a vacancy and an interstitial in SiC they differed by 0.6 and 0.7 eV (19 and 66%). In 6 cases the energy at some charge differed by over 0.1 eV, so the other charges and the levels are less sure. On 67 bindings in 14 semiconductors, r²SCAN in VASP differed by 0.024 eV (2%) on average, and at most by 0.18 eV (43%), for Cu in InP. That leaves out five in which VASP ended in another spin state, and those in which it gave no value. In 58 tests of r²SCAN, PBEsol and RPBE on small cells, these settings gave forces within 0.5% of those at 600 eV with the default cores.", "charge": {"at_the_core": 0, "in_the_perfect_crystal": 2}, "binding_energy_eV": {"r²SCAN": 2.56, "HSE06": 2.35, "dielectric-dependent r²SCAN hybrid": 2.59}, "agreement": "All find attraction. They span 0.24 eV, or 10% of their mean size.", "by_charge": {"+2": {"r²SCAN at the core": "3 P at 2.08–2.15 Å, 0.0 μB", "r²SCAN in the perfect crystal": "4 P + 6 Ga at 2.30–2.84 Å, 0.0 μB", "binding_eV": {"r²SCAN": 1.1, "HSE06": 1.1}}, "+1": {"r²SCAN at the core": "3 P at 2.07–2.14 Å, 1.0 μB", "r²SCAN in the perfect crystal": "4 P + 6 Ga at 2.30–2.83 Å, 1.0 μB", "binding_eV": {"r²SCAN": 1.8}}, "0": {"r²SCAN at the core": "3 P at 2.05–2.25 Å, 0.0 μB", "r²SCAN in the perfect crystal": "4 P + 1 Ga at 2.11–2.37 Å, 0.0 μB", "binding_eV": {"r²SCAN": 2.8, "HSE06": 2.78}}, "−1": {"r²SCAN at the core": "3 P at 2.08–2.13 Å, 1.0 μB", "r²SCAN in the perfect crystal": "not calculated"}, "−2": {"r²SCAN at the core": "3 P at 2.07–2.12 Å, 0.0 μB", "r²SCAN in the perfect crystal": "leaves electrons in a band"}}, "charge_levels": {"about": "Transitions between the charges that count, in eV above the perfect crystal's valence edge, so with no shallow, hydrogen-like ones. HSE06 has only the charges that r²SCAN makes stable, or nearly so, in or near its gap, at the core or in the crystal. The core's are given only within the window in which the clean core stays neutral, as judged by the clean array's bands and by opening a bond to trap two carriers. Here it's narrowed by a deeper trap, which separate runs found by relaxing a guest's charged form without the guest.", "r²SCAN": {"crystal's_gap": 1.85, "in_the_perfect_crystal": {"+2/0": 1.04}, "window": [0.16, 1.29], "at_the_core": {"+2/0": 0.19}, "binding_eV_with_the_Fermi_level_at_the_window's_ends": [1.1, 2.8]}, "HSE06": {"crystal's_gap": 2.23, "in_the_perfect_crystal": {"+2/0": 1.33}, "window": [0.4, 1.68], "at_the_core": {"+2/0": 0.49, "0/−2": 1.61}, "binding_eV_with_the_Fermi_level_at_the_window's_ends": [1.1, 2.92]}}, "by_place": {"about": "r²SCAN's binding at each unlike place that it relaxed, with the charge +2 there and in the perfect crystal. It leaves out 3 where the defect didn't hold that charge or the other dislocation changed, which may be lower.", "columns": ["x from the core's middle (Å)", "y", "the clean site's volume (% over the crystal's)", "nearest atoms", "binding (eV)"], "rows": [[0.0, 0.5, 3.9, "3 P at 2.08–2.15 Å", 1.1], [-1.3, 0.9, 3.3, "3 P at 2.05–2.13 Å", 1.07], [0.6, -0.5, 2.7, "2 P at 2.00–2.02 Å", 0.98], [-1.6, -1.2, 2.3, "3 P + 3 Ga at 2.13–2.64 Å", 0.44], [-1.0, 5.4, -0.1, "4 P + 2 Ga at 2.21–2.69 Å", 0.26]]}, "structures_in_r²SCAN": {"about": "Of the main states. Atoms are given in Å from the guest, with z along the line, and at the core y normal to {111}. The crystal's nearest neighbours are 2.36 Å apart. An interstitial's clean site is the six nearest atoms of the clean cell. A Löwdin charge depends on its basis, and suits only a comparison of the two places.", "clean_core": {"period_ang": 7.71, "in_7.71_ang_of_line": {"rings_of_3_4_5_or_7_atoms": {"5": 4, "7": 8}, "atoms_without_their_four_usual_neighbours": {"Ga bonded to 1 Ga and 3 P": 2, "P bonded to 3 Ga and 1 P": 2}}, "shortest_and_longest_bonds_ang": {"Ga–P": [2.3, 2.52], "P–P": [2.3, 2.3], "Ga–Ga": [2.62, 2.62]}, "least_and_greatest_bond_angle_deg": [91, 127]}, "at_the_core": {"ang_from_the_core's_middle": 0.7, "clean_site's_Voronoi_volume_percent_over_the_crystal's": 5.0, "electron's_potential_energy_at_the_clean_site_over_the_far_atoms'_eV": -0.1, "nearest_atoms": "3 P at 2.05–2.25 Å", "host_atoms_that_moved_over_0.3_bonds": 2, "Lowdin_charge_e": 1.39, "moment_added_to_the_cell_muB": 0.0, "atoms": ["Be 0.00 0.00 0.00", "P 0.83 -1.14 1.49", "P 0.62 -0.93 -1.87", "P -0.63 2.00 0.83", "Ga -0.86 -0.57 2.87", "Ga 1.54 2.95 0.57", "Ga 2.81 -0.17 -1.92", "Ga -0.80 0.12 -3.32", "Ga 2.90 -0.17 1.95", "P -2.94 -0.92 1.89", "P -2.81 -0.80 -2.14", "Ga 0.66 -3.43 1.14", "Ga -1.81 3.09 -0.84", "P 2.72 2.18 -1.45", "P -0.72 2.41 -2.86", "Ga -3.91 -0.03 -0.22", "P 3.98 -0.96 -0.06", "Ga 0.60 -3.22 -2.60", "P 2.69 2.16 2.43"]}, "in_the_perfect_crystal": {"nearest_atoms": "4 P + 6 Ga at 2.30–2.84 Å", "host_atoms_that_moved_over_0.3_bonds": 0, "Lowdin_charge_e": 1.51, "moment_added_to_the_cell_muB": 0.0, "charge_correction_eV": 0.27, "atoms": ["Be 0.00 0.00 0.00", "P 2.17 0.77 0.00", "P -0.01 -2.30 0.00", "P -1.09 0.77 -1.88", "P -1.09 0.77 1.88", "Ga 2.30 -1.63 0.00", "Ga 1.15 1.64 2.00", "Ga 1.15 1.64 -2.00", "Ga -1.16 -1.63 2.00", "Ga -1.16 -1.63 -2.00", "Ga -2.32 1.64 0.00"]}}, "run_times": ["r²SCAN relaxation of the host alone in the dipole's cell, with a search for lower electronic states, in our DFT code (576 atoms): 46 s on one H200.", "a search of a defect's sites and shapes, with the learned potential PET-MAD, 2 runs (576 atoms): 325 to 677 s each on 16 vCPUs (AMD EPYC, AMD EPYC 9755).", "r²SCAN relaxation of the defect in the dipole's cell, with a search for lower electronic states, in our DFT code, 33 runs (577 atoms): 44 to 155 s each on one H100.", "relaxations with a learned potential, and not DFT, 14 runs (577 atoms): 7 to 29 s each on one shared H100.", "r²SCAN relaxation of the host after the guest has left, in the dipole's cell, with a search for lower electronic states, in our DFT code, 9 runs (576 atoms): 46 to 77 s each on one H100.", "HSE06 single point of the defect in the dipole's cell, with a search for lower electronic states, in our DFT code, 3 runs (577 atoms): 89 to 101 s each on one H100.", "HSE06 single point of the host alone in the dipole's cell, with a search for lower electronic states, in our DFT code (576 atoms): 79 s on one H200.", "r²SCAN relaxation of carriers that the clean core traps, in the dipole's cell, with a search for lower electronic states, in our DFT code, 4 runs (576 atoms): 43 to 82 s each on one H200.", "HSE06 single point of carriers that the clean core traps, in the dipole's cell, with a search for lower electronic states, in our DFT code (576 atoms): 101 s on one H100.", "HSE06 single point of carriers that the clean core traps, in the dipole's cell, with a search for lower electronic states, in our DFT code, 2 runs (576 atoms): 78 to 92 s each on one H200.", "dielectric-dependent r²SCAN hybrid single point of the defect in the dipole's cell, with a search for lower electronic states, in our DFT code (577 atoms): 137 s on one H100.", "dielectric-dependent r²SCAN hybrid single point of the host alone in the dipole's cell, with a search for lower electronic states, in our DFT code (576 atoms): 114 s on one H200.", "r²SCAN relaxation of the host alone in the perfect supercell, with a search for lower electronic states, in our DFT code (576 atoms): 35 s on one H200.", "r²SCAN relaxation of the defect in the perfect supercell, with a search for lower electronic states, in our DFT code, 10 runs (577 atoms): 41 to 105 s each on one H100.", "HSE06 single point of the defect in the perfect supercell, with a search for lower electronic states, in our DFT code, 3 runs (577 atoms): 87 to 101 s each on one H100.", "HSE06 single point of the host alone in the perfect supercell, with a search for lower electronic states, in our DFT code (576 atoms): 79 s on one H200.", "dielectric-dependent r²SCAN hybrid single point of the defect in the perfect supercell, with a search for lower electronic states, in our DFT code (577 atoms): 122 s on one H100.", "dielectric-dependent r²SCAN hybrid single point of the host alone in the perfect supercell, with a search for lower electronic states, in our DFT code (576 atoms): 112 s on one H200."]}